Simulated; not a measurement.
{"formula": "YPtAs", "space_group": "P6_3/mmc", "property": "Seebeck coefficient against doping and temperature", "of": {"carriers": "holes"}, "method": {"name": "Boltzmann equation at a constant relaxation time, on r²SCAN's bands with spin–orbit coupling", "program": "The DFT code and BoltzTraP2 26.3.1", "known_error": "In our tests on six undoped semimetals at 300 K, it had the wrong sign in four, and missed the measured coefficients by 9 to 177 μV/K. In later tests with the DFT code on ScAs and WSi₂, whose bands overlap by over 1 eV, it had the right signs, and missed their small coefficients by up to 7 μV/K. Our only test on a doped crystal whose bands overlap by over 0.1 eV in r²SCAN was Cu₃SbSe₄, which is really a semiconductor, and there it missed measured coefficients by up to 340 μV/K. Our checks add no k-points between the lines that a note describes, so a value can occasionally be off by several times what they show, above all where many bands cross near an edge, as in a supercell."}, "notes": ["Each mass is that of one parabolic band with as many holes and the same conductivity or Seebeck coefficient. Those are of the holes alone, and count the undoped crystal's own among them.", "The values without an axis are for grains of all orientations side by side.", "While one sign of carrier conducts, the coefficient depends on how the relaxation time changes with energy, and not on its length. The second set of values has scattering in proportion to the density of states, which in doped crystals missed measurements by more, nearly always falling short, and sometimes had the wrong sign. Among undoped semimetals it had the measured sign in CoSi, NbP, NbAs, TaAs and ScAs, but on r²SCAN's bands not in Fe₂VAl.", "Doping only moves the Fermi level in the static crystal's bands, which is crude at 10²¹ per cm³. Phonon drag and polarons are left out, and whether the crystal can be so doped or so heated isn't calculated."], "caution": "Some of these results are doubtful; see the notes after them.", "structure": {"cell": {"a": 4.268, "c": 15.354}, "sites": [["Y", "2a", 0, 0, 0], ["Y", "2b", 0, 0, 0.25], ["Pt", "4f", "1/3", "2/3", 0.1346], ["As", "4f", "1/3", "2/3", 0.6172]], "relaxed_in": "r²SCAN", "starting_structure": "a calculated one from the Materials Project"}, "values": {"net_doping_per_cm3": [1e+18, 1e+19, 1e+20, 1e+21], "seebeck_coefficient_microvolt_per_K": {"300 K": [-7, -8, -8, -10], "600 K": [-12, -13, -13, -14], "900 K": [-14, -14, -14, -13]}, "seebeck_coefficient_with_scattering_by_density_of_states_microvolt_per_K": {"300 K": [-9, -9, -9, 0], "600 K": [-10, -10, -10, -4], "900 K": [-8, -8, -8, -6]}, "seebeck_coefficient_by_axis_microvolt_per_K": {"a": {"300 K": [4, 4, 4, 6], "600 K": [11, 11, 11, 13], "900 K": [19, 19, 19, 22]}, "c": {"300 K": [-21, -21, -22, -36], "600 K": [-40, -40, -42, -60], "900 K": [-54, -54, -56, -76]}}, "conductivity_over_relaxation_time_1e18_per_ohm_m_s": {"300 K": [180, 180, 170, 160], "600 K": [170, 170, 170, 160], "900 K": [170, 170, 170, 160]}, "conductivity_over_relaxation_time_by_axis_1e18_per_ohm_m_s": {"a": {"300 K": [140, 140, 140, 150], "600 K": [140, 140, 140, 150], "900 K": [140, 140, 140, 150]}, "c": {"300 K": [250, 240, 240, 180], "600 K": [240, 240, 230, 170], "900 K": [230, 230, 230, 170]}}, "undoped_seebeck_coefficient_microvolt_per_K": {"300 K": -7, "600 K": -12, "900 K": -14}, "undoped_seebeck_coefficient_with_scattering_by_density_of_states_microvolt_per_K": {"300 K": -9, "600 K": -10, "900 K": -8}, "undoped_seebeck_coefficient_by_axis_microvolt_per_K": {"a": {"300 K": 4, "600 K": 11, "900 K": 19}, "c": {"300 K": -21, "600 K": -40, "900 K": -54}}, "undoped_conductivity_over_relaxation_time_1e18_per_ohm_m_s": {"300 K": 180, "600 K": 170, "900 K": 170}, "undoped_conductivity_over_relaxation_time_by_axis_1e18_per_ohm_m_s": {"a": {"300 K": 140, "600 K": 140, "900 K": 140}, "c": {"300 K": 250, "600 K": 240, "900 K": 230}}, "undoped_carriers_of_each_sign_per_cm3": {"300 K": 1.6e+21, "600 K": 1.6e+21, "900 K": 1.7e+21}, "fermi_level_below_the_valence_band_top_eV": {"300 K": [0.8, 0.8, 0.81, 0.88], "600 K": [0.8, 0.8, 0.81, 0.88], "900 K": [0.8, 0.8, 0.81, 0.89]}, "conductivity_mass_in_electron_masses": {"300 K": [0.56, 0.56, 0.56, 0.61], "600 K": [0.57, 0.57, 0.57, 0.62], "900 K": [0.58, 0.58, 0.59, 0.63]}, "seebeck_mass_in_electron_masses": {"300 K": [0.49, 0.49, 0.49, 0.56], "600 K": [0.54, 0.54, 0.54, 0.61], "900 K": [0.6, 0.6, 0.61, 0.68]}, "overlap_of_these_bands_eV": 1.2}, "ground_state": {"method": "r²SCAN", "program": "dft", "energy_above_hull_meV_per_atom": 0, "magnetic_order": "none"}, "notes_on_the_results": {"notes": ["The undoped crystal's own electrons and holes change the coefficient by 10 μV/K or more up to 10²¹ per cm³ at 300 K, up to 10²¹ at 600 K and up to 10²¹ at 900 K, and the second set's often at heavier doping and lower temperature too. Those values, of which some even have their sign reversed, hang on the overlap, and on giving electrons and holes the same relaxation time. r²SCAN can close a real gap.", "The bands have an overlap of 1.20 eV, against an overlap of 1.34 eV without spin–orbit coupling. A narrow gap or an overlap can change much with the method, and these results with it.", "The sums count the calculated bands' states within 1.2 eV of the band edges, with BoltzTraP2's limit on the Fermi function's argument (fd._FD_XMAX) set to 60. For the second set, our script finds the mean squared velocity at each energy in bins of 0.005 meV, on up to eight randomly shifted k-meshes.", "BoltzTraP2 interpolated the bands from 2,405 k-points that symmetry leaves distinct, and misses further points in and around the overlap by about 5 meV. The crystal's lattice planes lie up to 15.4 Å apart, so each k-point near a band edge was put on a line of 12 across the zone, at right angles to those planes. As a check, the sums were repeated with lines of half as many, and with a Fourier series that is smoother from one line to the next, and on a coarser mesh of the interpolated bands, each time with other random shifts. That changes the given tables of Seebeck coefficients and conductivities by 2% or less, with a coefficient's size taken as at least 86 μV/K and at most 500.", "If the real crystal has a gap, even HSE06 may leave it too narrow or closed, since the structure was relaxed without one, which can move the bonds that set it.", "The undoped values hang on the overlap, and the coefficient above all on the assumption that electrons and holes have the same relaxation time.", "No doping that was calculated gives the coefficient the carriers' own sign, so they have no power factor."]}, "run_times": {"this_property": ["r²SCAN+SOC single point with band energies, 15 runs (12 atoms, 300 k-points): from 22 s (bands at 24 k-points) to 6.0 min (bands at 196 k-points) on 16 vCPUs, summing to 30 min.", "BoltzTraP2, band interpolation and Boltzmann transport, 4 runs (12 atoms, 18 bands): from 87 s to 3.1 min (both of those: 2,405 irreducible k-points) on 4 vCPUs (AMD EPYC), summing to 9.4 min.", "Together these used 8.6 vCPU-hours."]}}